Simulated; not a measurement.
{"formula": "Cu4ScTe4", "space_group": "I-42m", "property": "relaxed structure and formation energy", "method": {"name": "r²SCAN", "program": "dft", "known_error": "On compounds other than oxides and halides in our tests, it missed measured formation enthalpies by 0.06 eV per atom and volumes by 1.6% on average. Its competing phases and elements may have used any of our builds. Put on one zero, their energies agreed within 0.13 meV per atom in nine of ten, but about one magnetic run in fifty ended in another state."}, "notes": ["A learned potential took the relaxation's first steps, and DFT finished it. No distortion of lower symmetry was looked for, except any that an order of spins or orbitals brings, so the crystal may be unstable against one.", "The values with spin–orbit coupling rest on a further run, with no atom moved. All the others leave it out.", "The hull is built from a list of measured and predicted phases of these elements, in the same method. Most of those were relaxed by a learned potential and then loosely by DFT, which in a few left the potential's cell as it was.", "In our tests the cohesive energies of 22 transition metals missed by 0.4 eV per atom on average, and a compound carries its elements' errors in proportion.", "The states at the Fermi level are averaged over about 0.1 eV.", "A label such as Cu1 counts that element's sites, in the structure's order.", "The formation energy is relative to fcc Cu, hcp Sc (ferromagnetic in r²SCAN, unlike the real metal; the moments lower that metal by about 40 meV per Sc atom) and trigonal Te.", "Our list of phases has no other structure of this formula, so none was compared."], "values": {"formation_energy_eV_per_atom": -0.406, "energy_above_hull_meV_per_atom": 54, "cohesive_energy_eV_per_atom": 3.59, "band_gap_eV": 0.0, "states_at_fermi_level_per_eV_per_atom": 0.46, "unenhanced_sommerfeld_coefficient_mJ_per_K2_per_mol_of_atoms": 1.09, "density_g_per_cm3": 6.12, "volume_Å3_per_atom": 24.41, "magnetic_order": "none", "formation_energy_with_spin_orbit_eV_per_atom": -0.401, "band_gap_with_spin_orbit_eV": 0.0, "states_at_fermi_level_with_spin_orbit_per_eV_per_atom": 0.46, "dimensions_of_bonding": 3, "is_polar": false, "nearest_neighbours_Å": {"Cu–Te": 2.59, "Sc–Te": 2.74}, "neighbours": {"Cu1": "4 Te at 2.65 Å and 2 Sc at 2.99 Å [CuTe₄ tetrahedron, angles 106 to 116°]", "Cu2": "4 Te (2 at 2.59 and 2 at 2.60 Å) and 1 Sc at 2.88 Å [CuTe₄ tetrahedron, angles 100 to 120°]", "Sc": "4 Te at 2.74 Å and 6 Cu (2 at 2.88 and 4 at 2.99 Å) [ScTe₄ tetrahedron]", "Te": "4 Cu (1 at 2.59, 1 at 2.60 and 2 at 2.65 Å) and 1 Sc at 2.74 Å"}, "lowest_mixture_of_other_formulas": [{"formula": "Cu7Te4", "space_group": "P-3m1", "share_of_atoms": 0.611, "formation_energy_eV_per_atom": -0.081, "structure_is_from": "OQMD"}, {"formula": "Sc2Te3", "space_group": "Fddd", "share_of_atoms": 0.278, "formation_energy_eV_per_atom": -1.443, "structure_is_from": "the Materials Project"}, {"formula": "CuTe", "space_group": "C2/m", "share_of_atoms": 0.111, "formation_energy_eV_per_atom": -0.091, "structure_is_from": "our own calculations"}], "energy_above_that_mixture_meV_per_atom": 54}, "structure": {"cell": {"a": 5.99, "c": 12.248}, "sites": [["Cu", "4c", 0, 0.5, 0], ["Cu", "4e", 0, 0, 0.2347], ["Sc", "2a", 0, 0, 0], ["Te", "8i", 0.2351, 0.2351, 0.371]], "relaxed_in": "r²SCAN", "before_relaxation": {"source": "a calculated one from the Alexandria database", "space_group": "I-42m", "cell": {"a": 6.02, "c": 12.37}, "sites": [["Cu", "4c", 0, 0.5, 0], ["Cu", "4e", 0, 0, 0.2339], ["Sc", "2a", 0, 0, 0], ["Te", "8i", 0.2347, 0.2347, 0.3711]]}}, "notes_on_the_results": {"notes": ["Through its 4 Te, Cu1 shares edges with 2 Sc, and corners with 12 Cu (Cu–Te–Cu 105 to 115°). Through its 4 Te, Cu2 shares an edge with 1 Sc, and corners with 12 Cu (Cu–Te–Cu 105 to 115°) and 2 Sc. Through its 4 Te, Sc shares edges with 6 Cu, and corners with 4 Cu.", "The CuTe in the mixture lies 12 meV per atom below a measured form, which is in space group Pmmn (COD 1526237).", "No lower state came from starting with parallel spins."]}, "run_times": {"relaxation_and_ground_state": ["The learned potential PET-MAD, first guess at the structure, which DFT may not use (9 atoms): 10 s on 4 vCPUs (AMD EPYC).", "r²SCAN single point, 5 runs (9 atoms): from 16 s (147 k-points, light settings) to 55 s (392 k-points) on 4 vCPUs (Intel Xeon), summing to 2.8 min.", "r²SCAN relaxation (9 atoms, 200 k-points, 4 steps): 6 s on 16 vCPUs (AMD EPYC).", "r²SCAN single point with band energies (9 atoms, 200 k-points, bands at 112 k-points): 19 s on 16 vCPUs (Intel Xeon).", "r²SCAN single point with density of states (9 atoms, 75 k-points, 600-point k-mesh for the density of states): 32 s on 4 vCPUs (Intel Xeon).", "r²SCAN+SOC single point with density of states (9 atoms, 75 k-points, 600-point k-mesh for the density of states): 13 s on 16 vCPUs (AMD EPYC).", "Together these used 24 vCPU-minutes."]}}